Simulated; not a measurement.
{"formula": "Li3Ni2PdO6", "space_group": "C2/m", "property": "band gap", "method": {"name": "HSE06, without phonons or spin–orbit coupling", "program": "dft", "known_error": "In our tests on 44 magnetic insulators of 3d metals, HSE06 missed the measured gap, mostly an edge of absorption, by 0.7 eV on average, and was usually too wide."}, "notes": ["Whether the gap is direct is judged in the zone of the magnetic cell, which is twice as large as the crystal's primitive cell and folds its bands.", "HSE06 can hold up moments and open a false gap in a compound that is really a metal, as many with one d electron or a mixed valence are.", "The remaining notes are on the crystal's structure and ground state.", "r²SCAN+U can choose the wrong magnetic order, or give one to a crystal that really has none."], "caution": "The crystal's structure or ground state is in some doubt; see the notes after the results.", "structure": {"cell": {"a": 5.133, "b": 8.747, "c": 5.078, "beta": 110.4}, "sites": [["Li", "2a", 0, 0, 0], ["Li", "4g", 0, 0.3303, 0], ["Ni", "4h", 0, 0.1687, 0.5], ["Pd", "2d", 0, 0.5, 0.5], ["O", "4i", 0.2438, 0, 0.7201], ["O", "8j", 0.2371, 0.3337, 0.7355]], "relaxed_in": "r²SCAN+U (U = 2.4 eV on Ni)", "starting_structure": "a calculated one from the Alexandria database"}, "values": {"band_gap_eV": 0.12, "gap_type": "indirect", "least_direct_gap_eV": 0.23, "sizes_of_the_largest_moments_within_atomic_spheres_μB": {"Ni": 1.44}}, "ground_state": {"method": "r²SCAN+U", "program": "dft", "energy_above_hull_meV_per_atom": 14, "band_gap_eV": 0.0, "magnetic_order": "antiferromagnetic", "kind_of_order_is_decided_in_this_method": false}, "notes_on_the_results": {"notes": ["The remaining notes are on the crystal's structure and ground state.", "The magnetic order is undecided, since the lowest states are too close to rank with confidence.", "The ground state's Fermi level lies about 0.4 eV below a gap of about 1.4 eV, with 2 holes between them for every 24 atoms.", "The crystal comes out as a metal with its U, which suits insulators: a U favours moments, and an order of charges or orbitals that would open a gap can be missed."]}, "run_times": {"this_property": ["HSE06 single point with band energies, 3 runs (24 atoms, 90 k-points, spin-polarised): from 2.0 min (bands at 7 k-points) to 4.0 min (bands at 14 k-points) on 16 vCPUs (Intel Xeon), summing to 8.7 min.", "PBEsol+U single point, 2 runs (24 atoms, 12 k-points, spin-polarised): 11 to 16 s each on 4 vCPUs (Intel Xeon).", "PBEsol+U search for the lowest filling of the orbitals (24 atoms, 12 k-points, spin-polarised, light settings): 89 s on 4 vCPUs (Intel Xeon).", "Together these used 2.4 vCPU-hours."]}}